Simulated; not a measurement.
{"formula": "CsK5Ru2O9", "space_group": "Pnma", "property": "electric field gradients and quadrupole couplings", "method": {"name": "r²SCAN", "program": "dft", "known_error": "In our tests on 74 crystals, none a known magnet or with a U, 83 quadrupole couplings lay typically 10% from the measured ones, but small ones can be far off, and in four salts with nearly degenerate d orbitals Fe's Mössbauer splittings were mostly 1.6 to 3 times too large."}, "notes": ["The gradients are for atoms at rest. Vzz is the tensor's principal value of largest size. A coupling is the size of eQVzz/h, for the isotope's tabulated quadrupole moment Q (Stone, IAEA, INDC(NDS)-0833, 2021). A site's number counts its element's sites in the structure's order.", "The gradients are those of the magnetic state, whose order, uneven filling of the orbitals or slight distortion can give a site a gradient or an asymmetry that the structure's symmetry forbids. Where it makes a site's atoms differ, the largest is given. An NQR line leaves out the hyperfine field of that order, which would split it.", "The remaining notes are on the crystal's structure and ground state.", "r²SCAN can choose the wrong magnetic order, or give one to a crystal that really has none."], "caution": "Some of these results are doubtful; see the notes after them.", "structure": {"cell": {"a": 17.025, "b": 8.223, "c": 9.077}, "sites": [["Cs", "4c", 0.2277, 0.25, 0.2436], ["K", "4c", 0.4784, 0.25, 0.7469], ["K", "8d", 0.0998, 0.0036, 0.5343], ["K", "8d", 0.1026, 0.5128, 0.9785], ["Ru", "4c", 0.0069, 0.25, 0.2517], ["Ru", "4c", 0.2457, 0.25, 0.8002], ["O", "4c", 0.0026, 0.25, 0.4657], ["O", "4c", 0.0102, 0.25, 0.038], ["O", "4c", 0.1469, 0.25, 0.736], ["O", "4c", 0.3144, 0.25, 0.6558], ["O", "4c", 0.4002, 0.25, 0.2538], ["O", "8d", 0.0596, 0.0599, 0.2551], ["O", "8d", 0.2439, 0.5777, 0.4176]], "relaxed_in": "r²SCAN", "starting_structure": "a calculated one from the Materials Project"}, "values": {"sites": {"Cs": {"Vzz_1e21_V_per_m2": 6.44, "asymmetry": 0.63, "isotope": "133Cs", "quadrupole_coupling_size_MHz": 0.534, "highest_NQR_line_MHz": 0.11}, "K1": {"Vzz_1e21_V_per_m2": 2.83, "asymmetry": 0.73, "Vzz_axis": "along a (towards a neighbouring O)", "isotope": "39K", "quadrupole_coupling_size_MHz": 4.13, "highest_NQR_line_MHz": 2.24}, "K2": {"Vzz_1e21_V_per_m2": -1.74, "asymmetry": 0.68, "Vzz_axis": "at 48° to its shortest bond (to O)", "isotope": "39K", "quadrupole_coupling_size_MHz": 2.54, "highest_NQR_line_MHz": 1.36}, "K3": {"Vzz_1e21_V_per_m2": 2.11, "asymmetry": 0.89, "Vzz_axis": "at 56° to its shortest bond (to O)", "isotope": "39K", "quadrupole_coupling_size_MHz": 3.07, "highest_NQR_line_MHz": 1.73}, "Ru1": {"Vzz_1e21_V_per_m2": -27.9, "asymmetry": 0.0, "isotope": "101Ru", "quadrupole_coupling_size_MHz": 311, "highest_NQR_line_MHz": 93.2}, "Ru2": {"Vzz_1e21_V_per_m2": 0.37, "asymmetry": 0.44, "isotope": "101Ru", "quadrupole_coupling_size_MHz": 4.11, "highest_NQR_line_MHz": 1.19}, "O1": {"Vzz_1e21_V_per_m2": 5.18, "asymmetry": 0.14, "isotope": "17O", "quadrupole_coupling_size_MHz": 3.2, "highest_NQR_line_MHz": 0.958}, "O2": {"Vzz_1e21_V_per_m2": 4.97, "asymmetry": 0.16, "isotope": "17O", "quadrupole_coupling_size_MHz": 3.08, "highest_NQR_line_MHz": 0.918}, "O3": {"Vzz_1e21_V_per_m2": 9.36, "asymmetry": 0.05, "isotope": "17O", "quadrupole_coupling_size_MHz": 5.8, "highest_NQR_line_MHz": 1.74}, "O4": {"Vzz_1e21_V_per_m2": 8.24, "asymmetry": 0.01, "isotope": "17O", "quadrupole_coupling_size_MHz": 5.1, "highest_NQR_line_MHz": 1.53}, "O5": {"Vzz_1e21_V_per_m2": -11.2, "asymmetry": 0.83, "isotope": "17O", "quadrupole_coupling_size_MHz": 6.96, "highest_NQR_line_MHz": 1.89}, "O6": {"Vzz_1e21_V_per_m2": -11.3, "asymmetry": 0.78, "isotope": "17O", "quadrupole_coupling_size_MHz": 6.97, "highest_NQR_line_MHz": 1.91}, "O7": {"Vzz_1e21_V_per_m2": 9.74, "asymmetry": 0.07, "isotope": "17O", "quadrupole_coupling_size_MHz": 6.03, "highest_NQR_line_MHz": 1.81}}}, "ground_state": {"method": "r²SCAN", "program": "dft", "energy_above_hull_meV_per_atom": 0, "magnetic_order": "antiferromagnetic", "kind_of_order_is_decided_in_this_method": false}, "notes_on_the_results": {"notes": ["Where the asymmetry is near 1, Vzz's sign and axis say little.", "The remaining notes are on the crystal's structure and ground state.", "The magnetic order is undecided, since the lowest states are too close to rank with confidence.", "Without a U, the gap in r²SCAN of a compound with moments on an open d shell can be several times too narrow.", "The ground state leaves out spin–orbit coupling, which is strong on Ru, and can change or remove the moments, and with them the order and any gap."]}, "run_times": {"this_property": ["r²SCAN single point with electric field gradients (68 atoms, 36 k-points, spin-polarised): 4.6 min on 16 vCPUs (AMD EPYC)."]}}